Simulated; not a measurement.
{"formula": "Sc2WB6", "space_group": "P6/mmm", "property": "plasma frequency and Fermi velocity", "method": {"name": "r²SCAN", "program": "The DFT code and BoltzTraP2 26.3.1", "known_error": "In our tests on 28 metals, its plasma frequencies missed the measured ones by 13% in the median and were mostly too high, most of all in the magnets Fe and FeSn, at 1.7 and 2.6 times the measured."}, "notes": ["BoltzTraP2 interpolated the bands from 1220 irreducible k-points. The sums over the Fermi surface are at 300 K, without spin–orbit coupling. The plasma frequency is Drude's, unscreened. All electrons are taken to have one mean free path λ, which isn't calculated. Correlations that make electrons heavier are left out."], "caution": "The crystal's structure or ground state is in some doubt; see the notes after the results.", "values": {"plasma_frequency_eV": 3.74, "rms_fermi_velocity_1e5_m_per_s": 6.89, "resistivity_times_mean_free_path_1e-16_ohm_m2": 24.8, "lowest_plasma_frequency_eV": 3.59, "highest_plasma_frequency_eV": 3.81, "resistivity_times_mean_free_path_along_best_axis_1e-16_ohm_m2": 24.2, "resistivity_times_mean_free_path_along_worst_axis_1e-16_ohm_m2": 26.2}, "structure": {"cell": {"a": 5.339, "c": 3.382}, "sites": [["Sc", "2c", "1/3", "2/3", 0], ["W", "1a", 0, 0, 0], ["B", "6k", 0.3293, 0, 0.5]], "relaxed_in": "r²SCAN", "starting_structure": "a calculated one from the Alexandria database"}, "ground_state": {"method": "r²SCAN", "program": "dft", "energy_above_hull_meV_per_atom": 39, "magnetic_order": "none"}, "notes_on_the_results": {"notes": ["The plasma frequency is 3.81 eV in the ab plane and 3.59 along c, with a root mean square of 3.74. On their own k-mesh, these sums have 0.10 states per eV and atom at the Fermi level.", "The resistivity times λ is 24.2 × 10⁻¹⁶ Ω m² in the ab plane and 26.2 along c, with a harmonic mean of 24.8.", "The remaining notes are on the crystal's structure and ground state.", "The crystal lies 39 meV per atom above another structure of this formula, one from our own calculations in space group R-3m."]}, "run_times": {"this_property": ["r²SCAN single point with band energies, 2 runs (9 atoms, 768 k-points): 9 s (bands at 96 k-points) and 10 s (bands at 190 k-points) on 4 vCPUs (AMD EPYC).", "r²SCAN single point with band energies, 5 runs (9 atoms, 768 k-points): from 7 s (bands at 320 k-points) to 10 s (bands at 1,220 k-points) on 16 vCPUs (AMD EPYC), summing to 39 s.", "BoltzTraP2, band interpolation and Boltzmann transport, 4 runs (9 atoms, 3 bands): from 6 s (190 irreducible k-points) to 16 s (1,220 irreducible k-points) on 4 vCPUs (Intel Xeon), summing to 39 s.", "Together these used 14 vCPU-minutes."]}}